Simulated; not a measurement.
{"series": "ZrCp2Cl2* → ZrCpCl2* + (Cp)* (Cp is cyclopentadienyl, C5H5), on the clean faces of conductors", "what_changes": "the face", "about": "These values are gathered from the members' own records, and the series may have further members that aren't given here. A pair of members is compared in the methods that have both. The methods disagree on it if two put it in opposite orders, each by more than any stated margin, and it's otherwise too close to tell if one is within that margin. Signs are counted likewise. A percentage is null where the mean size is within the margin. Agreement between methods doesn't show that they're right.", "quantities": [{"quantity": "the reaction's energy, in eV", "methods_and_checks": ["Plane-wave PAW DFT. rev-vdW-DF2 made the structures and vibrations, from starts that learned potentials proposed, and r²SCAN+rVV10, optB88-vdW and RPBE are single points on those structures. optB88-vdW is close kin to rev-vdW-DF2, so their agreement shows little, and RPBE has no dispersion, so it binds large fragments too weakly. A star marks what is adsorbed. Each fragment is alone in its cell on a clean face, where a film that grows is crowded and rough. Energies are electronic, with no zero-point energy unless they say so. Against 9 binding energies of H, O and small molecules on Ru, Rh and Ir, derived from measurements, the mean absolute error was 0.33 eV (29% of the mean size) in rev-vdW-DF2, 0.49 (43%) in r²SCAN+rVV10, 0.33 (29%) in optB88-vdW and 0.29 (25%) in RPBE. In rev-vdW-DF2, all of them were too strong. RPBE's error is mostly that of NH₃ and two alkanes, which it binds too weakly or not at all. In rev-vdW-DF2, 7 differences between them of over 0.2 eV (0.61 on average) were 25% off, and 100% had the right sign. So rev-vdW-DF2 missed our pass mark (0.2 eV and 25%, with differences under 50% off and 85% right in sign). Trends between faces are barely tested. No measured case had a halogen, a precursor or a large ligand, or was on Mo or a compound. In all 26 whole reactions that were checked against tabulated enthalpies (of metal halides, carbonyls and RuO₄), all four methods put the way from the gaseous precursor to the film too far uphill, by a mean 1.6 to 1.9 eV a molecule (47% to 57% of the mean size). Their spread doesn't show this error, and how it's shared among the steps is unknown."], "members": [{"member": "D0₂₃-ZrAl₃(110)", "note": "ZrCp2Cl2* is taken as it lands from the gas, with no full bond from its Zr to the slab. A form with one may be much lower, and may be the one in which it lands on another face.", "rev-vdW-DF2": -0.59, "r²SCAN+rVV10": -0.57, "optB88-vdW": -0.48, "RPBE": -0.2}, {"member": "ZrSi₂(021)", "rev-vdW-DF2": -0.93, "r²SCAN+rVV10": -0.97, "optB88-vdW": -0.8, "RPBE": -0.73}]}, {"quantity": "the barrier, as the rise from the reactants to the highest of them, the top and the products, in eV"}]}